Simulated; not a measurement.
{"title": "Selective deposition: HfI₄ [hafnium tetraiodide] on a layer of the inhibitor butanal on amorphous Si₃N₄ with 4.3 NH₂ and 4.3 NH per nm²", "layer": {"each_molecule_binds_by": "butanal → C₄H₈O*", "note": "The layer is taken as given here, whether or not it would form and last at a process's temperature."}, "notation": "A star marks what is bound to the surface, and an inhibitor's group is written as its formula in square brackets.", "series": [{"series": "Selective deposition: HfI₄ [hafnium tetraiodide] on a layer of butanal on each surface", "what_changes": "the surface"}, {"series": "Selective deposition: each precursor on a layer of butanal on amorphous Si₃N₄ with 4.3 NH₂ and 4.3 NH per nm²", "what_changes": "the precursor"}, {"series": "Selective deposition: HfI₄ [hafnium tetraiodide] on a layer of each inhibitor on amorphous Si₃N₄ with 4.3 NH₂ and 4.3 NH per nm²", "what_changes": "the inhibitor"}], "method": {"slab": "The slab was cut from a glass that learned NEP potentials quenched from the melt, and that r²SCAN+rVV10 relaxed to zero stress. Its lower part is held, and the cut bonds there are capped with H. The learned PET-MAD-S 1.6 annealed both the glass and the slab's top, and r²SCAN+rVV10 then chose among several forms. Learned potentials proposed the layer's packing. For this record DFT relaxed all but the 39 held atoms of the slab's 118 (Si₃₁C₄H₃₆N₄₆O), in a periodic cell of 10.73 by 10.87 Å at 87° (1.16 nm²) that is 27.5 Å high.", "dft": "Plane-wave PAW DFT, with a cutoff of 540 eV (around which the plane waves fade out), the Γ point alone, Gaussian smearing of 0.01 eV and a dipole correction. Each gas is one molecule in a box, at the same cutoff. Structures were converged on r²SCAN+rVV10's own forces, to 0.05 eV/Å, or at worst 0.1, unless a doubt says otherwise, by our optimiser, in which a learned potential only chooses the next point. Each energy is then a single point with a search for lower electronic states, magnetic ones included. The values in HSE06-D3(BJ), optB88-vdW and rev-vdW-DF2 are such single points on r²SCAN+rVV10's structures, and not those methods' own minima or saddles.", "search": "The structures were proposed by the potential PET-MAD (PET-MAD-S 1.6, learned from r²SCAN without spin), with D3(BJ) added. For binding, the whole precursor was dropped on the layer from up to 32 starts, and the lowest were briefly annealed with the layer. A reaction's own start counts as bound too, unless the potential's way in to it has a hump that would hinder it. A lower start behind such a hump is noted, or listed as a reaction if it binds by over 1.8 eV. Each search's energies count from the lowest, in DFT, of a few forms of the layer alone, among them any lower one that it had itself made. These reactions were searched, unless a note says otherwise: the sort that is fastest on the clean face and up to two others, at the roomiest places that the layer leaves, and the likeliest of a few sorts of attack on the inhibitor. For each, the precursor was lowered into the layer from up to 32 starts, held with its bonds half made, and annealed. The lowest structures were climbed to saddles, or scanned along those bonds. Where the top was low, the precursor was also drawn back out by stages, to look for a higher point on its way in. DFT then converged the best path's top and its products, but didn't follow the path between them. A saddle has a negative curvature in DFT along the reacting bonds, and may have soft unstable motions besides. Where none was reached, the top is a structure that springs held, without the springs' energy, which can lie above or below the true saddle. Where the way in has a top too, the values are for the one whose free energy at 500 K is estimated to be higher, and each rate takes whichever is higher by its own method and temperature. A second learned potential also annealed some of the best structures, and its structure is used where DFT found that clearly lower. A lower pose or path, or another reaction altogether, may exist.", "states": "All of these are r²SCAN+rVV10's, unless a key names another method. An atom's number is its place in the cell, and a bonded neighbour is any atom within about 1.3 times the sum of the covalent radii, which at a saddle can be a mere contact. Energies count from the surface before the step, with any arriving gas far away. A slab's gap and edges are those of the whole thin slab at its k-points, surface states and underside included, so they aren't the material's own. The dipole is the whole cell's, and is positive where its positive end is on top. The room above a site is the mean distance to the inhibitors' nearest heavy atom from points 1.5, 3 and 4.5 Å above it, each counted up to 6 Å. Positions are those of the precursor and the atoms that hold it, with the vacuum along +z.", "rates": "Rates are by transition-state theory, from each named method's energies on r²SCAN+rVV10's structures, with a value for each temperature. The spread is the range of the methods' logarithms. rev-vdW-DF2 and optB88-vdW are close kin, so their agreement shows little. Gases are ideal, with their translation, rigid rotation, symmetry number and spin. Calculated vibrations are r²SCAN+rVV10's harmonic ones, of the whole molecule and of the surface's light atoms that it engages. A small imaginary one counts as real, and any under 50 cm⁻¹ is raised to that. Vibrations from the clean face are r²SCAN+rVV10's harmonic ones for the same sort of state without the inhibitor, so they leave out any entropy that crowding takes. Estimated vibrations come from a rule of ours, which turns a gas's rigid motions into soft vibrations and is fitted to calculated ones, so their prefactors are only typical ones. On 919 calculated states, most of them outside that fit, it misses the free energy's thermal part by 12% on average (about 13-fold in a rate at 280 °C), and by far more with bulky ligands, so it's shifted to match a like calculated state where there is one. Every site is taken to cover 0.2 nm², to match the calculated one, to ignore its neighbours and to trap each molecule that strikes it while it's empty. Desorption follows from that by detailed balance. “At once” marks a constant over kT/h, about 10¹³ s⁻¹, where this theory fails and no spread is given. A reaction's rate is how fast an unreacted site is converted for good, if that were its only reaction. A product can fall back until its by-product leaves, or until a further step uses it up, which is assumed to take a second. Only the time that a site spends unreacted is counted, so a rate can exceed that step's. The rate includes the wait for a molecule, so it can't exceed the collisions, and methods that all reach that limit may still differ on the barrier. Tunnelling, other conformers and a weakly bound molecule's free gliding are left out, so the spread isn't the whole error. These are single steps on an ideal face, and not rates of growth."}, "known_errors": ["This method's transition states missed our check against measurements: r²SCAN+rVV10 put 18 of 19, mostly of small molecules on silicon and metals, lower against the gas than experiments do, and was off by 0.38 eV on average (76% of their mean size, or 3.7 decades in a rate at 250 °C), and rev-vdW-DF2 by 0.30 eV (59%). A second check judged r²SCAN+rVV10's mean errors by pass marks that we fixed beforehand. Its measurements are mostly of small molecules, and its desorptions mostly of weakly bound ones, near 200 K. The 55 free-energy barriers to desorption from metals were 22% off, mostly too high, which passes, but is no better than guessing one value for all (rev-vdW-DF2 was 30% off, mostly too low, and misses). Without Au and Ag r²SCAN+rVV10's error is 32%, which would miss. The 31 on bare oxides and graphite were 18% off, which passes (rev-vdW-DF2 was 29% off, and misses). The 20 prefactors of desorption were 1.5 decades off, mostly too high, which only just passes, but is no better than guessing one value for all. The 16 free-energy barriers to a first reaction on metals were 26% off, mostly too low, which misses (rev-vdW-DF2 was 26% off, mostly too low, and misses). The 14 free-energy barriers to a layer's decomposition on metals were 51% off, mostly too high, which misses, and is no better than guessing one value for all (rev-vdW-DF2 was 50% off, and misses). The worst was four times too high, in a perfect layer that left its fragments no free site, and 3 more layers gave no value. The 10 chances that a precursor reacts at a collision were 4.2 decades off, too high in 8, which misses, and is no better than guessing one value for all (rev-vdW-DF2 was 4.0 decades off, too high in 8, and misses). About half of those references are our estimates from the dose that saturates a face, whereas the calculation is for its best site. The 12 chances that H₂ or CH₄ reacts at a collision with a metal were 1.6 decades off, too high in 12, which passes (rev-vdW-DF2 was 1.0 decades off, too high in 10, and passes). The 43 full layers' densities were 27% off, which misses. On metals the outcome was right for 42 of 43 molecules that react on heating, and 18 of 27 that leave whole, which misses. Another 5 of its slowest cases hadn't ended. No rate was checked for a precursor of Mo, Ru or Hf, on a native oxide, or for any precursor on a layer.", "The layer is one packing in a small periodic cell, on an ideal slab, and a missing molecule repeats in every cell. A real layer has a range of gaps, and boundaries and dirt, and can spread aside to make room. A co-reactant can also change it, as by hydrolysing a silane's remaining ligands. So these numbers don't say whether a real film grows. No barrier in a layer has been checked against a measurement.", "Forty cases on layers were searched again, from another seed and with twice the effort. In r²SCAN+rVV10, 76 bound states moved by 0.06 eV on average (5% of the binding), and three were lower by 0.2 to 0.9 eV. 126 reactions' tops moved by 0.15 eV (13% of their mean distance from the gas's level): 12 were lower by 0.2 to 1.3 eV, and 14 higher by 0.2 to 1.0. So the fastest rate at 250 °C moved over a hundredfold on 17 of 75 faces. Both searches share their potentials and their rules for sites, and can miss the same path.", "Outside the rates, energies are electronic ones, extrapolated to no smearing, with no zero-point, thermal or entropy terms and no spin–orbit coupling. They hold for this slab and coverage, and the slab's size wasn't varied for this case.", "These are calculated steps on ideal slabs, and no forecast of whether or where a film grows, even where the methods agree. A rule that we built on such steps called 22 of 50 published cases of selective deposition rightly (44%), where always saying “no selectivity” gets 25.", "The Si₃N₄ slab isn't in its lowest form. The values here count from the slab as it was prepared, unless they say otherwise."], "doubts": ["This is one patch of 1.2 nm² of one glass, whose sites differ from each other and from other patches'. Its top has tetrahedra that share an edge, which may be unusually reactive."], "on_the_full_layer": {"the_layer_alone": {"room_above_the_roomiest_site_Å": 6.0, "gap_eV": {"r²SCAN+rVV10": 3.91, "HSE06-D3(BJ)": 4.53}, "band_edges_from_the_vacuum_eV": {"r²SCAN+rVV10": {"highest_filled": -4.72, "lowest_empty": -0.81}, "HSE06-D3(BJ)": {"highest_filled": -5.35, "lowest_empty": -0.83}}, "dipole_e_Å": 0.37}, "binding": {"value": {"quantity": "adsorption energy of the whole precursor, which is negative where it binds", "eV": {"r²SCAN+rVV10": -1.76, "HSE06-D3(BJ)": -2.35, "optB88-vdW": -1.73, "rev-vdW-DF2": -1.49}, "agreement": "The slab's 4 methods with dispersion agree on the sign, and span 0.86 eV, or 49% of r²SCAN+rVV10's value."}, "held_by": "bonding of its Hf to the face's N and hydrogen bonding of its I to the face's H", "shortest_distances_Å": {"its I to the face's H": 2.47, "its Hf to the face's N": 2.3}, "height_of_its_Hf_above_the_undisturbed_layer's_highest_heavy_atom_Å": -2.7, "bader_charge_of_the_bound_molecule_e": -0.04}, "reactions": [{"sort": "exchange of its I with the face's N–H", "equation": "N–H* + HfI₄ → N–HfI₃* + HI"}, {"sort": "an attack across the C–N bond that anchors the inhibitor", "equation": "N–[C₄H₈O]* + HfI₄ → N–HfI₃* + [C₄H₈O]I*", "outcome": "DFT converged a saddle. On the way in between the inhibitors, the potential found no hump that lay above both its own top of the reaction and a level 1.1 eV under the gas.", "doubts": ["Some of these results are doubtful; see the notes after them."], "values": [{"quantity": "energy of the saddle, from the layer and the gas apart", "eV": {"r²SCAN+rVV10": -0.65, "HSE06-D3(BJ)": -1.09, "optB88-vdW": -0.77, "rev-vdW-DF2": -0.47}, "agreement": "The slab's 4 methods with dispersion agree on the sign, and span 0.62 eV, or 95% of r²SCAN+rVV10's value."}, {"quantity": "barrier, from the bound precursor to the saddle", "eV": {"r²SCAN+rVV10": 1.11, "HSE06-D3(BJ)": 1.26, "optB88-vdW": 0.96, "rev-vdW-DF2": 1.02}, "agreement": "The slab's 4 methods with dispersion span 0.30 eV, or 27% of r²SCAN+rVV10's value."}, {"quantity": "reaction energy with all the products on the surface, from the layer and the gas apart", "eV": {"r²SCAN+rVV10": -1.59, "HSE06-D3(BJ)": -2.08, "optB88-vdW": -1.7, "rev-vdW-DF2": -1.4}, "agreement": "The slab's 4 methods with dispersion agree on the sign, and span 0.68 eV, or 43% of r²SCAN+rVV10's value."}], "states": [{"state": "the reaction's top", "energy_eV": -0.65, "lengths_Å": {"C109–I120": 3.89, "Hf119–N72": 2.09, "C109–N72": 2.86, "Hf119–I120": 2.93}, "height_of_its_Hf_above_the_undisturbed_layer's_highest_heavy_atom_Å": -2.9, "bonded_neighbours_Å": {"N72": "H90 1.01, Si69 1.69, Hf119 2.09", "C109": "H118 1.10, O110 1.26, C108 1.44", "Hf119": "N72 2.09, N103 2.40, N70 2.56, I121 2.88, I120 2.93, I122 2.99, I123 3.02", "I120": "Hf119 2.93"}, "bader_charges_e": {"N72": -1.78, "C109": 0.85, "Hf119": 2.29, "I120": -0.61}, "gap_eV": {"r²SCAN+rVV10": 0.99, "HSE06-D3(BJ)": 1.73}, "dipole_e_Å": -1.12}, {"state": "the products on the surface", "energy_eV": -1.59, "lengths_Å": {"C109–I120": 2.28, "Hf119–N72": 2.05, "C109–N72": 3.45, "Hf119–I120": 4.36}, "height_of_its_Hf_above_the_undisturbed_layer's_highest_heavy_atom_Å": -3.1, "bonded_neighbours_Å": {"N72": "H90 1.01, Si69 1.70, Hf119 2.05", "C109": "H118 1.09, O110 1.36, C108 1.51, I120 2.28", "Hf119": "N72 2.05, N103 2.32, N70 2.36, I121 2.73, I122 2.78, I123 2.97", "I120": "C109 2.28"}, "bader_charges_e": {"N72": -1.75, "C109": 0.54, "Hf119": 2.32, "I120": -0.15}, "gap_eV": {"r²SCAN+rVV10": 3.27, "HSE06-D3(BJ)": 4.0}, "dipole_e_Å": -0.67}], "notes_on_the_results": {"doubts": ["Its saddle wasn't followed down to the reactants and the products."]}}], "not_searched": ["The clean face's reaction HfI₄ → HfI₃* + I* wasn't searched here."], "rates": {"celsius": [150, 250, 350], "gas_pressure_Pa": 10, "log10_collisions_with_a_site_per_second": [4.0, 3.9, 3.9], "the_whole_molecule": {"vibrations": "estimated", "entropy_of_adsorption_J_per_mol_K_at_250_C_and_1_bar": -223, "desorption": {"log10_prefactor_per_second_at_250_C": 19.4, "arrhenius_activation_energy_eV_at_250_C": {"r²SCAN+rVV10": 1.77, "rev-vdW-DF2": 1.5, "optB88-vdW": 1.74, "HSE06-D3(BJ)": 2.36}, "log10_rate_constant_per_second": {"r²SCAN+rVV10": [-1.7, 2.3, 5.1], "rev-vdW-DF2": [1.5, 4.9, 7.2], "optB88-vdW": [-1.4, 2.6, 5.3], "HSE06-D3(BJ)": [-8.8, -3.4, 0.2], "spread": [10.3, 8.3, 7.0]}}, "log10_share_of_sites_taken_if_it_did_not_react": {"r²SCAN+rVV10": [0.0, 0.0, -1.2], "rev-vdW-DF2": [0.0, -1.0, -3.3], "optB88-vdW": [0.0, 0.0, -1.4], "HSE06-D3(BJ)": [0.0, 0.0, 0.0], "spread": [0.0, 1.0, 3.3]}}, "reactions": [{"equation": "N–H* + HfI₄ → N–HfI₃* + HI"}, {"equation": "N–[C₄H₈O]* + HfI₄ → N–HfI₃* + [C₄H₈O]I*, where the inhibitor's group is in square brackets", "note": "By r²SCAN+rVV10 at 150 °C its product mostly falls back, so its rate rests on the assumed further step, and would be higher if that is quicker.", "vibrations": "estimated", "over_its_transition_state_from_the_bound_molecule": {"log10_prefactor_per_second_at_250_C": 13.1, "log10_rate_constant_per_second": {"r²SCAN+rVV10": [-0.6, 2.0, 3.8], "rev-vdW-DF2": [0.5, 2.9, 4.5], "optB88-vdW": [1.2, 3.5, 5.0], "HSE06-D3(BJ)": [-2.4, 0.5, 2.5], "spread": [3.6, 3.0, 2.5]}}, "log10_rate_per_site_per_second_if_it_were_the_only_reaction": {"r²SCAN+rVV10": [-2.0, -1.6, -2.5], "rev-vdW-DF2": [-1.1, -1.9, -4.0], "optB88-vdW": [-0.4, -0.3, -1.7], "HSE06-D3(BJ)": [-3.3, -2.6, -2.2], "spread": [2.9, 2.3, 2.3]}}]}}, "run_times": ["annealing of the layer with the learned potential PET-MAD and D3(BJ) (118 atoms): 681 s on 16 vCPUs (AMD EPYC).", "search for the precursor's poses on the layer with the learned potential PET-MAD and D3(BJ) (123 atoms): 489 s on 16 vCPUs (Intel Xeon).", "search for the precursor's reaction in the layer with the learned potential PET-MAD and D3(BJ), 2 runs (123 atoms): 2,142 to 2,505 s each on 16 vCPUs (AMD EPYC, Intel Xeon).", "r²SCAN+rVV10 relaxation of a molecule in the DFT code, with the learned potential PET-MAD choosing the steps, 2 runs (2 to 5 atoms): 14 to 18 s each on 8 vCPUs (AMD EPYC).", "r²SCAN+rVV10 single point of a molecule in the DFT code, with a search for lower electronic states, 2 runs (2 to 5 atoms): 31 to 34 s each on 8 vCPUs (AMD EPYC).", "r²SCAN+rVV10 relaxation, with the learned potential PET-MAD choosing the steps, 8 runs (118 to 123 atoms): 25 to 69 s each on 16 vCPUs (AMD EPYC, Intel Xeon).", "anneals by molecular dynamics, and relaxations with a learned potential, and not DFT, 4 runs (123 atoms): 116 to 136 s each on one shared H100.", "r²SCAN+rVV10 single point, with a search for lower electronic states, 7 runs (118 to 123 atoms): 72 to 212 s each on 16 vCPUs (AMD EPYC, Intel Xeon).", "r²SCAN+rVV10 search for a saddle in the DFT code, with the learned potential PET-MAD choosing the steps, 3 runs (123 atoms): 75 to 255 s each on 16 vCPUs (AMD EPYC, Intel Xeon).", "rev-vdW-DF2 single point, with a search for lower electronic states (118 atoms): 38 s on 16 vCPUs (AMD EPYC).", "optB88-vdW single point, with a search for lower electronic states (118 atoms): 30 s on 16 vCPUs (AMD EPYC).", "HSE06-D3(BJ) single point, with a search for lower electronic states (118 atoms): 13 s on one H200.", "rev-vdW-DF2 single point of a molecule in the DFT code, with a search for lower electronic states, 2 runs (2 to 5 atoms): 19 to 20 s each on 8 vCPUs (AMD EPYC).", "optB88-vdW single point of a molecule in the DFT code, with a search for lower electronic states, 2 runs (2 to 5 atoms): 20 to 61 s each on 8 vCPUs (AMD EPYC, Intel Xeon).", "HSE06-D3(BJ) single point of a molecule in the DFT code, with a search for lower electronic states (5 atoms): 12 s on one H200.", "HSE06-D3(BJ) single point of a molecule in the DFT code, with a search for lower electronic states (2 atoms): 22 s on 8 vCPUs (AMD EPYC).", "rev-vdW-DF2 single points on 6 structures in the DFT code, with a search for lower electronic states (123 atoms): 666 s on 16 vCPUs (Intel Xeon).", "optB88-vdW single points on 6 structures in the DFT code, with a search for lower electronic states (123 atoms): 278 s on 16 vCPUs (AMD EPYC).", "HSE06-D3(BJ) single points on 6 structures in the DFT code, with a search for lower electronic states (123 atoms): 1,373 s on 16 vCPUs (Intel Xeon).", "r²SCAN+rVV10 force constants by finite differences in the DFT code, 2 runs (118 to 123 atoms): 635 to 1,760 s each on 16 vCPUs (Intel Xeon).", "r²SCAN+rVV10 force constants by finite differences in the DFT code (5 atoms): 134 s on 8 vCPUs (AMD EPYC)."]}